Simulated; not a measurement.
{"material": "amorphous In₀.₇Ca₀.₃O₁.₃₅ on 4H-SiC", "family": "amorphous insulators on GaN and silicon carbide", "design": {"channel": "4H-SiC", "host": "In", "guest": "Ca", "share": 0.3, "nitrogen": 0}, "what": "one periodic stack of amorphous In₀.₇Ca₀.₃O₁.₃₅ and 4H-SiC(0001), with two interfaces", "formula": "Ca14In32C120H24O74Si120", "method": "Quenched from the melt with the learned potential PET-MAD, and partly relaxed in r²SCAN with the channel's inner planes held. The barriers use this stack's line-up, HSE06 edges for the channel, and dielectric-dependent PBE0 edges for the vibrating glass. The channel is two mirrored halves, whose backs are capped with hydrogen and face each other across a gap.", "check_against_measurements": {"summary": "Barriers for holes were compared with 18 photoemission values from three groups, mostly of simple oxides on GaN. A change of insulator within one group's values was 0.63 eV off, against 1.03 eV for predicting no change, but among the metal oxides alone it was hardly better than predicting no change. Barriers for electrons failed the same check (1.6 eV off, no better than no change), and oxynitrides, the interface's own dipole and the other properties are unchecked.", "properties": {"barrier for holes": {"bar": "missed, with an error in a change of 0.63 eV, where 0.5 was allowed and predicting no change gives 1.03", "least_change_taken_as_resolved": "0.65 eV"}}, "failed": {"barrier for electrons": "an error in a change of 1.63 eV, against a bar of 0.50 and 1.60 for predicting no change"}}, "known_limit": "Against 12 measured cases on GaN and SiC, ten of this method's conduction edges were within about 0.8 eV, as often high as low. MgO's was about 3 eV too low, and that of an oxide of Al and Ti 1.5 eV too high. So a change in the barrier for electrons between insulators was no better than predicting none.", "caveats": ["By our own rule, a cell is partly crystallised if its cations' strongest Bragg peak is over half a perfect crystal's. Glassy ones have 0.15 to 0.4 of it, and some lie between.", "The hybrid's gaps of these glasses can miss those of real films by about 2 eV either way. Silica's is 9.9 eV against a measured 8.9 (Afanas'ev and Stesmans, 2000), and MgO's barriers on GaN are 2.3 eV for holes and 0.1 for electrons, against a measured 1.2 and 2.8 (Supardan and colleagues, 2019)."], "quench_ps": 13.8, "partly_crystallised": false, "strongest_bragg_peak_of_the_cations": 0.347, "barriers_ev": {"electrons": null, "holes": null}, "r2scan_gap_at_one_k_point_ev": 0.107, "largest_force_left_ev_angstrom": 0.063, "structure_from_learned_potential": {"lattice_angstrom": [[9.228, 5.328, 0.0], [-9.228, 5.328, 0.0], [0.0, 0.0, 47.152]], "sites_fractional": [["Si", 0.999, 0.4982, 0.5809], ["Si", 0.1687, 0.8305, 0.5808], ["Si", 0.0025, 0.0021, 0.5814], ["Si", 0.173, 0.337, 0.5815], ["Si", 0.3337, 0.6645, 0.5817], ["Si", 0.3345, 0.1668, 0.5809], ["Si", 0.5036, 0.5043, 0.5805], ["Si", 0.6708, 0.8379, 0.5811], ["Si", 0.5006, 0.001, 0.5815], ["Si", 0.6682, 0.3353, 0.5806], ["Si", 0.8341, 0.672, 0.5818], ["Si", 0.8374, 0.1709, 0.5818], ["C", 0.1676, 0.6647, 0.5677], ["C", 0.3345, 0.9998, 0.5676], ["C", 0.1684, 0.1673, 0.5679], ["C", 0.3368, 0.5023, 0.5673], ["C", 0.501, 0.8342, 0.5685], ["C", 0.5012, 0.3344, 0.5679], ["C", 0.6696, 0.6711, 0.5674], ["C", 0.837, 0.0035, 0.5681], ["C", 0.6682, 0.168, 0.5683], ["C", 0.8334, 0.5033, 0.5681], ["C", 0.0023, 0.835, 0.5683], ["C", 0.0034, 0.3344, 0.5676], ["Si", 0.1669, 0.6661, 0.5279], ["Si", 0.3335, 0.9999, 0.5279], ["Si", 0.1666, 0.1666, 0.528], ["Si", 0.3337, 0.5005, 0.5278], ["Si", 0.4999, 0.8333, 0.5282], ["Si", 0.5, 0.3333, 0.5278], ["Si", 0.6672, 0.6676, 0.5278], ["Si", 0.8342, 0.0008, 0.528], ["Si", 0.6669, 0.1668, 0.5281], ["Si", 0.8331, 0.5008, 0.528], ["Si", 0.0001, 0.8335, 0.5281], ["Si", 0.0007, 0.3334, 0.528], ["C", 0.1667, 0.5, 0.5146], ["C", 0.3333, 0.8333, 0.5146], ["C", 0.1667, 1.0, 0.5146], ["C", 0.3333, 0.3333, 0.5146], ["C", 0.5, 0.6667, 0.5146], ["C", 0.5, 0.1667, 0.5146], ["C", 0.6667, 0.5, 0.5146], ["C", 0.8333, 0.8333, 0.5146], ["C", 0.6667, 1.0, 0.5146], ["C", 0.8333, 0.3333, 0.5146], ["C", 0.0, 0.6667, 0.5146], ["C", 0.0, 0.1667, 0.5146], ["Si", 0.1667, 0.5, 0.4744], ["Si", 0.3333, 0.8333, 0.4744], ["Si", 0.1667, 1.0, 0.4744], ["Si", 0.3333, 0.3333, 0.4744], ["Si", 0.5, 0.6667, 0.4744], ["Si", 0.5, 0.1667, 0.4744], ["Si", 0.6667, 0.5, 0.4744], ["Si", 0.8333, 0.8333, 0.4744], ["Si", 0.6667, 1.0, 0.4744], ["Si", 0.8333, 0.3333, 0.4744], ["Si", 0.0, 0.6667, 0.4744], ["Si", 0.0, 0.1667, 0.4744], ["C", 0.1667, 0.6667, 0.461], ["C", 0.3333, 0.0, 0.461], ["C", 0.1667, 0.1667, 0.461], ["C", 0.3333, 0.5, 0.461], ["C", 0.5, 0.8333, 0.461], ["C", 0.5, 0.3333, 0.461], ["C", 0.6667, 0.6667, 0.461], ["C", 0.8333, 0.0, 0.461], ["C", 0.6667, 0.1667, 0.461], ["C", 0.8333, 0.5, 0.461], ["C", 0.0, 0.8333, 0.461], ["C", 0.0, 0.3333, 0.461], ["Si", 0.1667, 0.6667, 0.421], ["Si", 0.3333, 0.0, 0.421], ["Si", 0.1667, 0.1667, 0.421], ["Si", 0.3333, 0.5, 0.421], ["Si", 0.5, 0.8333, 0.421], ["Si", 0.5, 0.3333, 0.421], ["Si", 0.6667, 0.6667, 0.421], ["Si", 0.8333, 0.0, 0.421], ["Si", 0.6667, 0.1667, 0.421], ["Si", 0.8333, 0.5, 0.421], ["Si", 0.0, 0.8333, 0.421], ["Si", 0.0, 0.3333, 0.421], ["C", 1.0, 0.5, 0.4078], ["C", 0.1667, 0.8333, 0.4078], ["C", 0.0, 0.0, 0.4078], ["C", 0.1667, 0.3333, 0.4078], ["C", 0.3333, 0.6667, 0.4078], ["C", 0.3333, 0.1667, 0.4078], ["C", 0.5, 0.5, 0.4078], ["C", 0.6667, 0.8333, 0.4078], ["C", 0.5, 1.0, 0.4078], ["C", 0.6667, 0.3333, 0.4078], ["C", 0.8333, 0.6667, 0.4078], ["C", 0.8333, 0.1667, 0.4078], ["Si", 1.0, 0.5, 0.3676], ["Si", 0.1667, 0.8333, 0.3676], ["Si", 0.0, 0.0, 0.3676], ["Si", 0.1667, 0.3333, 0.3676], ["Si", 0.3333, 0.6667, 0.3676], ["Si", 0.3333, 0.1667, 0.3676], ["Si", 0.5, 0.5, 0.3676], ["Si", 0.6667, 0.8333, 0.3676], ["Si", 0.5, 1.0, 0.3676], ["Si", 0.6667, 0.3333, 0.3676], ["Si", 0.8333, 0.6667, 0.3676], ["Si", 0.8333, 0.1667, 0.3676], ["C", 0.1667, 0.6667, 0.3542], ["C", 0.3333, 0.0, 0.3542], ["C", 0.1667, 0.1667, 0.3542], ["C", 0.3333, 0.5, 0.3542], ["C", 0.5, 0.8333, 0.3542], ["C", 0.5, 0.3333, 0.3542], ["C", 0.6667, 0.6667, 0.3542], ["C", 0.8333, 0.0, 0.3542], ["C", 0.6667, 0.1667, 0.3542], ["C", 0.8333, 0.5, 0.3542], ["C", 0.0, 0.8333, 0.3542], ["C", 0.0, 0.3333, 0.3542], ["H", 0.1667, 0.6667, 0.3315], ["H", 0.3333, 0.0, 0.3315], ["H", 0.1667, 0.1667, 0.3315], ["H", 0.3333, 0.5, 0.3315], ["H", 0.5, 0.8333, 0.3315], ["H", 0.5, 0.3333, 0.3315], ["H", 0.6667, 0.6667, 0.3315], ["H", 0.8333, 0.0, 0.3315], ["H", 0.6667, 0.1667, 0.3315], ["H", 0.8333, 0.5, 0.3315], ["H", 0.0, 0.8333, 0.3315], ["H", 0.0, 0.3333, 0.3315], ["Si", 0.9942, 0.5021, 0.9974], ["Si", 0.168, 0.8342, 0.9983], ["Si", 0.9994, 0.0071, 0.9992], ["Si", 0.1624, 0.3365, 0.9998], ["Si", 0.34, 0.6657, 0.9991], ["Si", 0.3336, 0.1607, 0.0004], ["Si", 0.4969, 0.4957, 0.0008], ["Si", 0.6665, 0.8352, 0.9994], ["Si", 0.4985, 0.9945, 0.9991], ["Si", 0.6625, 0.3317, 0.0013], ["Si", 0.8346, 0.6717, 0.0007], ["Si", 0.829, 0.171, 0.9993], ["C", 0.1676, 0.6654, 0.0114], ["C", 0.3327, 0.9966, 0.0136], ["C", 0.1677, 0.1695, 0.0128], ["C", 0.3323, 0.4983, 0.0138], ["C", 0.5012, 0.8314, 0.0138], ["C", 0.4965, 0.3309, 0.0142], ["C", 0.6643, 0.6666, 0.0129], ["C", 0.8315, 0.0029, 0.0128], ["C", 0.663, 0.1655, 0.0138], ["C", 0.8313, 0.5021, 0.0133], ["C", 0.0018, 0.8386, 0.0128], ["C", 0.9966, 0.3366, 0.0126], ["Si", 0.1669, 0.6662, 0.0522], ["Si", 0.3331, 0.9991, 0.0531], ["Si", 0.1669, 0.1671, 0.0529], ["Si", 0.333, 0.4998, 0.0534], ["Si", 0.5002, 0.833, 0.0532], ["Si", 0.4991, 0.3327, 0.0537], ["Si", 0.666, 0.6668, 0.0532], ["Si", 0.8328, 0.0005, 0.0529], ["Si", 0.6659, 0.1661, 0.0532], ["Si", 0.8336, 0.5004, 0.0532], ["Si", 0.0009, 0.8347, 0.0529], ["Si", 0.9993, 0.3344, 0.0528], ["C", 0.1667, 0.5, 0.0666], ["C", 0.3333, 0.8333, 0.0666], ["C", 0.1667, 1.0, 0.0666], ["C", 0.3333, 0.3333, 0.0666], ["C", 0.5, 0.6667, 0.0666], ["C", 0.5, 0.1667, 0.0666], ["C", 0.6667, 0.5, 0.0666], ["C", 0.8333, 0.8333, 0.0666], ["C", 0.6667, 1.0, 0.0666], ["C", 0.8333, 0.3333, 0.0666], ["C", 0.0, 0.6667, 0.0666], ["C", 0.0, 0.1667, 0.0666], ["Si", 0.1667, 0.5, 0.1068], ["Si", 0.3333, 0.8333, 0.1068], ["Si", 0.1667, 1.0, 0.1068], ["Si", 0.3333, 0.3333, 0.1068], ["Si", 0.5, 0.6667, 0.1068], ["Si", 0.5, 0.1667, 0.1068], ["Si", 0.6667, 0.5, 0.1068], ["Si", 0.8333, 0.8333, 0.1068], ["Si", 0.6667, 1.0, 0.1068], ["Si", 0.8333, 0.3333, 0.1068], ["Si", 0.0, 0.6667, 0.1068], ["Si", 0.0, 0.1667, 0.1068], ["C", 0.1667, 0.6667, 0.1202], ["C", 0.3333, 0.0, 0.1202], ["C", 0.1667, 0.1667, 0.1202], ["C", 0.3333, 0.5, 0.1202], ["C", 0.5, 0.8333, 0.1202], ["C", 0.5, 0.3333, 0.1202], ["C", 0.6667, 0.6667, 0.1202], ["C", 0.8333, 0.0, 0.1202], ["C", 0.6667, 0.1667, 0.1202], ["C", 0.8333, 0.5, 0.1202], ["C", 0.0, 0.8333, 0.1202], ["C", 0.0, 0.3333, 0.1202], ["Si", 0.1667, 0.6667, 0.1602], ["Si", 0.3333, 0.0, 0.1602], ["Si", 0.1667, 0.1667, 0.1602], ["Si", 0.3333, 0.5, 0.1602], ["Si", 0.5, 0.8333, 0.1602], ["Si", 0.5, 0.3333, 0.1602], ["Si", 0.6667, 0.6667, 0.1602], ["Si", 0.8333, 0.0, 0.1602], ["Si", 0.6667, 0.1667, 0.1602], ["Si", 0.8333, 0.5, 0.1602], ["Si", 0.0, 0.8333, 0.1602], ["Si", 0.0, 0.3333, 0.1602], ["C", 1.0, 0.5, 0.1734], ["C", 0.1667, 0.8333, 0.1734], ["C", 0.0, 0.0, 0.1734], ["C", 0.1667, 0.3333, 0.1734], ["C", 0.3333, 0.6667, 0.1734], ["C", 0.3333, 0.1667, 0.1734], ["C", 0.5, 0.5, 0.1734], ["C", 0.6667, 0.8333, 0.1734], ["C", 0.5, 1.0, 0.1734], ["C", 0.6667, 0.3333, 0.1734], ["C", 0.8333, 0.6667, 0.1734], ["C", 0.8333, 0.1667, 0.1734], ["Si", 1.0, 0.5, 0.2136], ["Si", 0.1667, 0.8333, 0.2136], ["Si", 0.0, 0.0, 0.2136], ["Si", 0.1667, 0.3333, 0.2136], ["Si", 0.3333, 0.6667, 0.2136], ["Si", 0.3333, 0.1667, 0.2136], ["Si", 0.5, 0.5, 0.2136], ["Si", 0.6667, 0.8333, 0.2136], ["Si", 0.5, 1.0, 0.2136], ["Si", 0.6667, 0.3333, 0.2136], ["Si", 0.8333, 0.6667, 0.2136], ["Si", 0.8333, 0.1667, 0.2136], ["C", 0.1667, 0.6667, 0.227], ["C", 0.3333, 0.0, 0.227], ["C", 0.1667, 0.1667, 0.227], ["C", 0.3333, 0.5, 0.227], ["C", 0.5, 0.8333, 0.227], ["C", 0.5, 0.3333, 0.227], ["C", 0.6667, 0.6667, 0.227], ["C", 0.8333, 0.0, 0.227], ["C", 0.6667, 0.1667, 0.227], ["C", 0.8333, 0.5, 0.227], ["C", 0.0, 0.8333, 0.227], ["C", 0.0, 0.3333, 0.227], ["H", 0.1667, 0.6667, 0.2497], ["H", 0.3333, 0.0, 0.2497], ["H", 0.1667, 0.1667, 0.2497], ["H", 0.3333, 0.5, 0.2497], ["H", 0.5, 0.8333, 0.2497], ["H", 0.5, 0.3333, 0.2497], ["H", 0.6667, 0.6667, 0.2497], ["H", 0.8333, 0.0, 0.2497], ["H", 0.6667, 0.1667, 0.2497], ["H", 0.8333, 0.5, 0.2497], ["H", 0.0, 0.8333, 0.2497], ["H", 0.0, 0.3333, 0.2497], ["O", 0.2001, 0.0449, 0.7202], ["O", 0.331, 0.0524, 0.6708], ["O", 0.1652, 0.8322, 0.964], ["O", 0.9287, 0.3966, 0.7838], ["O", 0.4983, 0.0006, 0.6166], ["O", 0.2601, 0.4612, 0.8492], ["O", 0.3732, 0.9977, 0.7898], ["O", 0.8211, 0.1803, 0.9649], ["O", 0.6201, 0.5894, 0.8556], ["In", 0.3029, 0.8027, 0.8149], ["Ca", 0.5431, 0.145, 0.936], ["O", 0.0038, 0.0016, 0.6169], ["In", 0.8215, 0.0303, 0.9398], ["O", 0.3406, 0.1525, 0.9655], ["O", 0.12, 0.806, 0.8328], ["Ca", 0.7729, 0.7803, 0.7532], ["O", 0.652, 0.3301, 0.9671], ["In", 0.2134, 0.419, 0.8926], ["In", 0.6706, 0.5116, 0.6415], ["O", 0.4967, 0.9796, 0.9656], ["O", 0.5927, 0.7251, 0.6656], ["O", 0.6718, 0.1704, 0.6673], ["Ca", 0.4006, 0.2522, 0.7054], ["In", 0.955, 0.2096, 0.764], ["Ca", 0.1985, 0.0047, 0.8733], ["O", 0.8141, 0.55, 0.7473], ["O", 0.1903, 0.342, 0.6154], ["O", 0.9015, 0.4474, 0.8556], ["O", 0.6042, 0.1147, 0.8377], ["In", 0.1713, 0.9812, 0.6398], ["O", 0.9534, 0.9232, 0.8555], ["Ca", 0.7438, 0.0838, 0.7029], ["O", 0.7143, 0.3626, 0.9085], ["In", 0.7806, 0.504, 0.9422], ["In", 0.8848, 0.6146, 0.7041], ["O", 0.5047, 0.9074, 0.72], ["O", 0.1591, 0.3438, 0.9652], ["O", 0.8112, 0.7564, 0.7077], ["In", 0.3427, 0.5596, 0.7713], ["O", 0.3301, 0.7815, 0.86], ["O", 0.8765, 0.1429, 0.8321], ["O", 0.3346, 0.1584, 0.6156], ["In", 0.1007, 0.436, 0.711], ["O", 0.8447, 0.5208, 0.6651], ["O", 0.407, 0.6232, 0.9024], ["In", 0.9864, 0.8901, 0.8132], ["O", 0.8603, 0.9177, 0.9089], ["O", 0.5275, 0.1924, 0.7412], ["O", 0.335, 0.2, 0.8427], ["In", 0.8043, 0.7331, 0.8821], ["O", 0.5128, 0.5125, 0.6147], ["Ca", 0.0071, 0.8588, 0.9387], ["O", 0.0079, 0.2346, 0.8956], ["O", 0.3137, 0.298, 0.9043], ["In", 0.9926, 0.9681, 0.7055], ["O", 0.4908, 0.4835, 0.9654], ["In", 0.8178, 0.3012, 0.8226], ["In", 0.8652, 0.0483, 0.8729], ["Ca", 0.2079, 0.0516, 0.7657], ["O", 0.6713, 0.5942, 0.9155], ["O", 0.9885, 0.4919, 0.6149], ["O", 0.6783, 0.8517, 0.6158], ["O", 0.5021, 0.3625, 0.6652], ["In", 0.3015, 0.2987, 0.947], ["O", 0.0865, 0.1193, 0.7961], ["In", 0.029, 0.6249, 0.7646], ["O", 0.0912, 0.5247, 0.9007], ["O", 0.9788, 0.511, 0.9628], ["O", 0.525, 0.6655, 0.7461], ["O", 0.2376, 0.6829, 0.7769], ["In", 0.4606, 0.667, 0.8567], ["O", 0.9955, 0.0228, 0.9646], ["Ca", 0.5336, 0.3774, 0.8843], ["In", 0.8177, 0.8398, 0.6492], ["In", 0.6898, 0.9452, 0.8153], ["O", 0.768, 0.8043, 0.8015], ["O", 0.3329, 0.6604, 0.6166], ["O", 0.0146, 0.7585, 0.8951], ["In", 0.0852, 0.6525, 0.8668], ["O", 0.886, 0.0263, 0.6748], ["Ca", 0.0194, 0.1958, 0.6435], ["O", 0.6694, 0.3375, 0.6161], ["Ca", 0.1919, 0.6659, 0.9398], ["O", 0.3609, 0.6601, 0.9648], ["Ca", 0.2855, 0.881, 0.7028], ["O", 0.4135, 0.0742, 0.8937], ["O", 0.8742, 0.2919, 0.7283], ["In", 0.5013, 0.8333, 0.6404], ["O", 0.3462, 0.7537, 0.6727], ["In", 0.5354, 0.6594, 0.9383], ["O", 0.0281, 0.8212, 0.7733], ["O", 0.6742, 0.8371, 0.9639], ["Ca", 0.1291, 0.6406, 0.6473], ["Ca", 0.6249, 0.5565, 0.809], ["O", 0.8976, 0.0249, 0.7392], ["O", 0.6611, 0.357, 0.8012], ["In", 0.5286, 0.9895, 0.8758], ["In", 0.7352, 0.3331, 0.7573], ["O", 0.3115, 0.4761, 0.6972], ["In", 0.8788, 0.3323, 0.8953], ["O", 0.8442, 0.1794, 0.6161], ["O", 0.7189, 0.0943, 0.9031], ["O", 0.0132, 0.8465, 0.6683], ["In", 0.4771, 0.1798, 0.8167], ["O", 0.0416, 0.3946, 0.6679], ["O", 0.6436, 0.8836, 0.8604], ["O", 0.3929, 0.4271, 0.7954], ["O", 0.1595, 0.3826, 0.7508], ["O", 0.8382, 0.6839, 0.966], ["In", 0.4724, 0.6945, 0.7046], ["In", 0.8437, 0.3373, 0.6457], ["In", 0.5051, 0.1732, 0.645], ["O", 0.4751, 0.7538, 0.8114], ["O", 0.8281, 0.6841, 0.6168], ["O", 0.0867, 0.6377, 0.718], ["In", 0.5174, 0.0014, 0.7582], ["Ca", 0.3547, 0.4827, 0.6487], ["O", 0.7147, 0.0873, 0.7797], ["In", 0.2237, 0.2927, 0.8222], ["O", 0.1701, 0.8212, 0.6153]]}, "structure_after_r2scan": {"lattice_angstrom": [[9.228, 5.328, 0.0], [-9.228, 5.328, 0.0], [0.0, 0.0, 47.152]], "sites_fractional": [["Si", 0.9978, 0.498, 0.5806], ["Si", 0.1675, 0.8293, 0.5806], ["Si", 0.0012, 0.0014, 0.5813], ["Si", 0.1703, 0.3353, 0.5816], ["Si", 0.3323, 0.6627, 0.581], ["Si", 0.3327, 0.1658, 0.5805], ["Si", 0.5012, 0.5028, 0.5804], ["Si", 0.6703, 0.8371, 0.5807], ["Si", 0.4997, 0.9998, 0.5812], ["Si", 0.667, 0.3357, 0.5805], ["Si", 0.8324, 0.6703, 0.582], ["Si", 0.8352, 0.1705, 0.5818], ["C", 0.1665, 0.664, 0.5677], ["C", 0.3334, 0.9989, 0.5677], ["C", 0.1668, 0.1666, 0.568], ["C", 0.3345, 0.5001, 0.5673], ["C", 0.5003, 0.8331, 0.5685], ["C", 0.4997, 0.3336, 0.5679], ["C", 0.6682, 0.6698, 0.5676], ["C", 0.8359, 0.0032, 0.5682], ["C", 0.6667, 0.1678, 0.5684], ["C", 0.8325, 0.5028, 0.5681], ["C", 0.001, 0.8341, 0.5686], ["C", 0.0017, 0.3338, 0.5678], ["Si", 0.1666, 0.6658, 0.5277], ["Si", 0.3333, 0.9997, 0.5278], ["Si", 0.1664, 0.1665, 0.5279], ["Si", 0.3332, 0.4999, 0.5276], ["Si", 0.4999, 0.833, 0.528], ["Si", 0.4998, 0.3332, 0.5278], ["Si", 0.667, 0.6673, 0.5277], ["Si", 0.8342, 0.0009, 0.5279], ["Si", 0.6667, 0.1669, 0.528], ["Si", 0.833, 0.5007, 0.5279], ["Si", 0.9999, 0.8333, 0.5281], ["Si", 0.0005, 0.3332, 0.528], ["C", 0.1667, 0.5, 0.5146], ["C", 0.3333, 0.8333, 0.5146], ["C", 0.1667, 1.0, 0.5146], ["C", 0.3333, 0.3333, 0.5146], ["C", 0.5, 0.6667, 0.5146], ["C", 0.5, 0.1667, 0.5146], ["C", 0.6667, 0.5, 0.5146], ["C", 0.8333, 0.8333, 0.5146], ["C", 0.6667, 1.0, 0.5146], ["C", 0.8333, 0.3333, 0.5146], ["C", 0.0, 0.6667, 0.5146], ["C", 0.0, 0.1667, 0.5146], ["Si", 0.1667, 0.5, 0.4744], ["Si", 0.3333, 0.8333, 0.4744], ["Si", 0.1667, 1.0, 0.4744], ["Si", 0.3333, 0.3333, 0.4744], ["Si", 0.5, 0.6667, 0.4744], ["Si", 0.5, 0.1667, 0.4744], ["Si", 0.6667, 0.5, 0.4744], ["Si", 0.8333, 0.8333, 0.4744], ["Si", 0.6667, 1.0, 0.4744], ["Si", 0.8333, 0.3333, 0.4744], ["Si", 0.0, 0.6667, 0.4744], ["Si", 0.0, 0.1667, 0.4744], ["C", 0.1667, 0.6667, 0.461], ["C", 0.3333, 0.0, 0.461], ["C", 0.1667, 0.1667, 0.461], ["C", 0.3333, 0.5, 0.461], ["C", 0.5, 0.8333, 0.461], ["C", 0.5, 0.3333, 0.461], ["C", 0.6667, 0.6667, 0.461], ["C", 0.8333, 0.0, 0.461], ["C", 0.6667, 0.1667, 0.461], ["C", 0.8333, 0.5, 0.461], ["C", 0.0, 0.8333, 0.461], ["C", 0.0, 0.3333, 0.461], ["Si", 0.1667, 0.6667, 0.421], ["Si", 0.3333, 0.0, 0.421], ["Si", 0.1667, 0.1667, 0.421], ["Si", 0.3333, 0.5, 0.421], ["Si", 0.5, 0.8333, 0.421], ["Si", 0.5, 0.3333, 0.421], ["Si", 0.6667, 0.6667, 0.421], ["Si", 0.8333, 0.0, 0.421], ["Si", 0.6667, 0.1667, 0.421], ["Si", 0.8333, 0.5, 0.421], ["Si", 0.0, 0.8333, 0.421], ["Si", 0.0, 0.3333, 0.421], ["C", 1.0, 0.5, 0.4078], ["C", 0.1667, 0.8333, 0.4078], ["C", 0.0, 0.0, 0.4078], ["C", 0.1667, 0.3333, 0.4078], ["C", 0.3333, 0.6667, 0.4078], ["C", 0.3333, 0.1667, 0.4078], ["C", 0.5, 0.5, 0.4078], ["C", 0.6667, 0.8333, 0.4078], ["C", 0.5, 1.0, 0.4078], ["C", 0.6667, 0.3333, 0.4078], ["C", 0.8333, 0.6667, 0.4078], ["C", 0.8333, 0.1667, 0.4078], ["Si", 1.0, 0.5, 0.3676], ["Si", 0.1667, 0.8333, 0.3676], ["Si", 0.0, 0.0, 0.3676], ["Si", 0.1667, 0.3333, 0.3676], ["Si", 0.3333, 0.6667, 0.3676], ["Si", 0.3333, 0.1667, 0.3676], ["Si", 0.5, 0.5, 0.3676], ["Si", 0.6667, 0.8333, 0.3676], ["Si", 0.5, 1.0, 0.3676], ["Si", 0.6667, 0.3333, 0.3676], ["Si", 0.8333, 0.6667, 0.3676], ["Si", 0.8333, 0.1667, 0.3676], ["C", 0.1667, 0.6667, 0.3542], ["C", 0.3333, 0.0, 0.3542], ["C", 0.1667, 0.1667, 0.3542], ["C", 0.3333, 0.5, 0.3542], ["C", 0.5, 0.8333, 0.3542], ["C", 0.5, 0.3333, 0.3542], ["C", 0.6667, 0.6667, 0.3542], ["C", 0.8333, 0.0, 0.3542], ["C", 0.6667, 0.1667, 0.3542], ["C", 0.8333, 0.5, 0.3542], ["C", 0.0, 0.8333, 0.3542], ["C", 0.0, 0.3333, 0.3542], ["H", 0.1667, 0.6667, 0.3315], ["H", 0.3333, 0.0, 0.3315], ["H", 0.1667, 0.1667, 0.3315], ["H", 0.3333, 0.5, 0.3315], ["H", 0.5, 0.8333, 0.3315], ["H", 0.5, 0.3333, 0.3315], ["H", 0.6667, 0.6667, 0.3315], ["H", 0.8333, 0.0, 0.3315], ["H", 0.6667, 0.1667, 0.3315], ["H", 0.8333, 0.5, 0.3315], ["H", 0.0, 0.8333, 0.3315], ["H", 0.0, 0.3333, 0.3315], ["Si", 0.9947, 0.5003, 0.9983], ["Si", 0.1686, 0.8326, 0.9989], ["Si", 0.0002, 0.0054, 0.9996], ["Si", 0.1624, 0.3356, 1.0], ["Si", 0.3403, 0.6648, 0.9994], ["Si", 0.3346, 0.1589, 0.0009], ["Si", 0.4959, 0.4932, 0.0013], ["Si", 0.6661, 0.833, 0.0002], ["Si", 0.4994, 0.9934, 0.9995], ["Si", 0.663, 0.3311, 0.0014], ["Si", 0.8337, 0.6692, 0.0009], ["Si", 0.8292, 0.1697, 0.9994], ["C", 0.1679, 0.6641, 0.0115], ["C", 0.3331, 0.9949, 0.0138], ["C", 0.1684, 0.1686, 0.0126], ["C", 0.3318, 0.4971, 0.0139], ["C", 0.5013, 0.8303, 0.014], ["C", 0.4968, 0.3292, 0.0144], ["C", 0.6639, 0.6645, 0.0129], ["C", 0.832, 0.0017, 0.0127], ["C", 0.6636, 0.1649, 0.0137], ["C", 0.8314, 0.5007, 0.0135], ["C", 0.0015, 0.8368, 0.0127], ["C", 0.9965, 0.3347, 0.0127], ["Si", 0.1671, 0.666, 0.0524], ["Si", 0.3334, 0.9989, 0.0534], ["Si", 0.1672, 0.1671, 0.0531], ["Si", 0.3329, 0.4996, 0.0535], ["Si", 0.5002, 0.8328, 0.0534], ["Si", 0.4992, 0.3324, 0.0539], ["Si", 0.6658, 0.6663, 0.0533], ["Si", 0.8328, 0.0004, 0.053], ["Si", 0.6661, 0.1661, 0.0533], ["Si", 0.8334, 0.5001, 0.0533], ["Si", 0.0008, 0.8344, 0.053], ["Si", 0.9993, 0.334, 0.053], ["C", 0.1667, 0.5, 0.0666], ["C", 0.3333, 0.8333, 0.0666], ["C", 0.1667, 1.0, 0.0666], ["C", 0.3333, 0.3333, 0.0666], ["C", 0.5, 0.6667, 0.0666], ["C", 0.5, 0.1667, 0.0666], ["C", 0.6667, 0.5, 0.0666], ["C", 0.8333, 0.8333, 0.0666], ["C", 0.6667, 1.0, 0.0666], ["C", 0.8333, 0.3333, 0.0666], ["C", 0.0, 0.6667, 0.0666], ["C", 0.0, 0.1667, 0.0666], ["Si", 0.1667, 0.5, 0.1068], ["Si", 0.3333, 0.8333, 0.1068], ["Si", 0.1667, 1.0, 0.1068], ["Si", 0.3333, 0.3333, 0.1068], ["Si", 0.5, 0.6667, 0.1068], ["Si", 0.5, 0.1667, 0.1068], ["Si", 0.6667, 0.5, 0.1068], ["Si", 0.8333, 0.8333, 0.1068], ["Si", 0.6667, 1.0, 0.1068], ["Si", 0.8333, 0.3333, 0.1068], ["Si", 0.0, 0.6667, 0.1068], ["Si", 0.0, 0.1667, 0.1068], ["C", 0.1667, 0.6667, 0.1202], ["C", 0.3333, 0.0, 0.1202], ["C", 0.1667, 0.1667, 0.1202], ["C", 0.3333, 0.5, 0.1202], ["C", 0.5, 0.8333, 0.1202], ["C", 0.5, 0.3333, 0.1202], ["C", 0.6667, 0.6667, 0.1202], ["C", 0.8333, 0.0, 0.1202], ["C", 0.6667, 0.1667, 0.1202], ["C", 0.8333, 0.5, 0.1202], ["C", 0.0, 0.8333, 0.1202], ["C", 0.0, 0.3333, 0.1202], ["Si", 0.1667, 0.6667, 0.1602], ["Si", 0.3333, 0.0, 0.1602], ["Si", 0.1667, 0.1667, 0.1602], ["Si", 0.3333, 0.5, 0.1602], ["Si", 0.5, 0.8333, 0.1602], ["Si", 0.5, 0.3333, 0.1602], ["Si", 0.6667, 0.6667, 0.1602], ["Si", 0.8333, 0.0, 0.1602], ["Si", 0.6667, 0.1667, 0.1602], ["Si", 0.8333, 0.5, 0.1602], ["Si", 0.0, 0.8333, 0.1602], ["Si", 0.0, 0.3333, 0.1602], ["C", 1.0, 0.5, 0.1734], ["C", 0.1667, 0.8333, 0.1734], ["C", 0.0, 0.0, 0.1734], ["C", 0.1667, 0.3333, 0.1734], ["C", 0.3333, 0.6667, 0.1734], ["C", 0.3333, 0.1667, 0.1734], ["C", 0.5, 0.5, 0.1734], ["C", 0.6667, 0.8333, 0.1734], ["C", 0.5, 1.0, 0.1734], ["C", 0.6667, 0.3333, 0.1734], ["C", 0.8333, 0.6667, 0.1734], ["C", 0.8333, 0.1667, 0.1734], ["Si", 1.0, 0.5, 0.2136], ["Si", 0.1667, 0.8333, 0.2136], ["Si", 0.0, 0.0, 0.2136], ["Si", 0.1667, 0.3333, 0.2136], ["Si", 0.3333, 0.6667, 0.2136], ["Si", 0.3333, 0.1667, 0.2136], ["Si", 0.5, 0.5, 0.2136], ["Si", 0.6667, 0.8333, 0.2136], ["Si", 0.5, 1.0, 0.2136], ["Si", 0.6667, 0.3333, 0.2136], ["Si", 0.8333, 0.6667, 0.2136], ["Si", 0.8333, 0.1667, 0.2136], ["C", 0.1667, 0.6667, 0.227], ["C", 0.3333, 0.0, 0.227], ["C", 0.1667, 0.1667, 0.227], ["C", 0.3333, 0.5, 0.227], ["C", 0.5, 0.8333, 0.227], ["C", 0.5, 0.3333, 0.227], ["C", 0.6667, 0.6667, 0.227], ["C", 0.8333, 0.0, 0.227], ["C", 0.6667, 0.1667, 0.227], ["C", 0.8333, 0.5, 0.227], ["C", 0.0, 0.8333, 0.227], ["C", 0.0, 0.3333, 0.227], ["H", 0.1667, 0.6667, 0.2497], ["H", 0.3333, 0.0, 0.2497], ["H", 0.1667, 0.1667, 0.2497], ["H", 0.3333, 0.5, 0.2497], ["H", 0.5, 0.8333, 0.2497], ["H", 0.5, 0.3333, 0.2497], ["H", 0.6667, 0.6667, 0.2497], ["H", 0.8333, 0.0, 0.2497], ["H", 0.6667, 0.1667, 0.2497], ["H", 0.8333, 0.5, 0.2497], ["H", 0.0, 0.8333, 0.2497], ["H", 0.0, 0.3333, 0.2497], ["O", 0.2078, 0.0277, 0.7196], ["O", 0.3345, 0.0363, 0.6695], ["O", 0.1676, 0.8297, 0.9644], ["O", 0.9242, 0.3776, 0.7842], ["O", 0.4976, 0.997, 0.6165], ["O", 0.269, 0.4555, 0.8501], ["O", 0.3705, 0.9762, 0.7901], ["O", 0.8222, 0.1778, 0.9647], ["O", 0.6294, 0.5863, 0.8567], ["In", 0.3021, 0.7795, 0.8153], ["Ca", 0.5402, 0.1421, 0.9375], ["O", 0.0022, 0.0016, 0.6173], ["In", 0.8212, 0.0221, 0.9413], ["O", 0.342, 0.1474, 0.9658], ["O", 0.0948, 0.7367, 0.8298], ["Ca", 0.7871, 0.7777, 0.7569], ["O", 0.6535, 0.3311, 0.9671], ["In", 0.2184, 0.4125, 0.8935], ["In", 0.6597, 0.5141, 0.6428], ["O", 0.4993, 0.977, 0.966], ["O", 0.6041, 0.7059, 0.665], ["O", 0.6693, 0.1804, 0.667], ["Ca", 0.4128, 0.2241, 0.7042], ["In", 0.9506, 0.2078, 0.7623], ["Ca", 0.227, 0.0661, 0.8787], ["O", 0.8164, 0.5365, 0.7478], ["O", 0.1814, 0.3374, 0.6158], ["O", 0.8994, 0.4223, 0.8564], ["O", 0.601, 0.0921, 0.8367], ["In", 0.1711, 0.9781, 0.6391], ["O", 0.9717, 0.9103, 0.8596], ["Ca", 0.7259, 0.0851, 0.7007], ["O", 0.7183, 0.3536, 0.9092], ["In", 0.7924, 0.502, 0.9423], ["In", 0.8867, 0.6111, 0.7051], ["O", 0.5062, 0.8942, 0.7198], ["O", 0.1569, 0.3425, 0.965], ["O", 0.8266, 0.7607, 0.7122], ["In", 0.35, 0.5482, 0.7696], ["O", 0.3336, 0.7698, 0.8601], ["O", 0.8813, 0.1233, 0.8305], ["O", 0.3306, 0.1571, 0.6155], ["In", 0.1026, 0.4331, 0.7104], ["O", 0.8295, 0.5162, 0.6667], ["O", 0.4118, 0.6118, 0.9026], ["In", 0.9966, 0.8623, 0.8177], ["O", 0.8614, 0.9106, 0.9101], ["O", 0.5386, 0.1719, 0.7396], ["O", 0.3969, 0.2421, 0.8479], ["In", 0.8074, 0.7231, 0.8848], ["O", 0.5064, 0.5103, 0.6146], ["Ca", 0.0086, 0.8528, 0.9399], ["O", 0.0169, 0.2245, 0.8931], ["O", 0.3123, 0.2819, 0.9052], ["In", 0.0, 0.9685, 0.7058], ["O", 0.4859, 0.4764, 0.9659], ["In", 0.8143, 0.2796, 0.8233], ["In", 0.8695, 0.0341, 0.8729], ["Ca", 0.1788, 0.0306, 0.7653], ["O", 0.6683, 0.5854, 0.9169], ["O", 0.9888, 0.4943, 0.6149], ["O", 0.6802, 0.8526, 0.6158], ["O", 0.4884, 0.3509, 0.6647], ["In", 0.2973, 0.291, 0.9485], ["O", 0.1644, 0.0847, 0.8107], ["In", 0.0317, 0.6124, 0.7655], ["O", 0.093, 0.5103, 0.9019], ["O", 0.9814, 0.5078, 0.9634], ["O", 0.5363, 0.6612, 0.7458], ["O", 0.2412, 0.6671, 0.7764], ["In", 0.468, 0.6593, 0.8576], ["O", 0.9996, 0.0214, 0.9647], ["Ca", 0.5474, 0.3845, 0.8862], ["In", 0.824, 0.8425, 0.6478], ["In", 0.6927, 0.9275, 0.8154], ["O", 0.7791, 0.7895, 0.8052], ["O", 0.3313, 0.6564, 0.6161], ["O", 0.9906, 0.7107, 0.8998], ["In", 0.0792, 0.6351, 0.8687], ["O", 0.8815, 0.024, 0.6774], ["Ca", 0.0092, 0.1917, 0.6435], ["O", 0.6678, 0.3417, 0.6162], ["Ca", 0.1888, 0.6606, 0.9407], ["O", 0.3608, 0.6587, 0.9649], ["Ca", 0.2871, 0.8666, 0.7024], ["O", 0.4076, 0.0507, 0.8954], ["O", 0.8742, 0.2794, 0.7275], ["In", 0.5028, 0.8261, 0.6388], ["O", 0.3597, 0.7479, 0.6722], ["In", 0.5359, 0.6538, 0.9399], ["O", 0.0206, 0.7988, 0.7752], ["O", 0.6739, 0.8332, 0.9645], ["Ca", 0.1432, 0.639, 0.6453], ["Ca", 0.63, 0.5382, 0.8109], ["O", 0.9614, 0.0288, 0.7485], ["O", 0.6557, 0.3328, 0.801], ["In", 0.5294, 0.9781, 0.8761], ["In", 0.732, 0.3212, 0.7579], ["O", 0.311, 0.4775, 0.6975], ["In", 0.8801, 0.3174, 0.8965], ["O", 0.8387, 0.1791, 0.6164], ["O", 0.7242, 0.0846, 0.9024], ["O", 0.0118, 0.8507, 0.6682], ["In", 0.4676, 0.1567, 0.8171], ["O", 0.0375, 0.3941, 0.6677], ["O", 0.6483, 0.8738, 0.8608], ["O", 0.4001, 0.4185, 0.7942], ["O", 0.1594, 0.3769, 0.7506], ["O", 0.837, 0.6796, 0.9661], ["In", 0.4858, 0.6876, 0.7038], ["In", 0.8416, 0.345, 0.6447], ["In", 0.502, 0.1707, 0.6425], ["O", 0.4797, 0.7382, 0.8115], ["O", 0.8246, 0.6804, 0.6173], ["O", 0.0884, 0.6314, 0.7185], ["In", 0.5138, 0.9794, 0.7589], ["Ca", 0.3483, 0.4706, 0.6486], ["O", 0.7159, 0.0598, 0.778], ["In", 0.2543, 0.293, 0.8249], ["O", 0.1693, 0.8179, 0.6153]]}, "definitions": "The barrier for holes is the channel's valence edge less the insulator's, and that for electrons is the insulator's conduction edge less the channel's. By our own rule, the glass's valence edge passes over one filled level for every 20 anions, which in oxides usually puts it 0.2 to 0.7 eV under the highest, and with nitrogen can put it further. Its conduction edge passes over up to as many empty levels that are spread over fewer than ten atoms.", "notes_on_the_results": {"why_null": "Most of this design's stacks have no gap, so charge can cross their interfaces and pin the line-up. The mean barriers are left null, as are those of each stack with no gap."}, "run_times": ["r²SCAN and HSE06 on the channel's crystal (8 atoms): 8 s on 16 vCPUs (Intel Xeon).", "melt, quench and vibrations of the glass with PET-MAD, 6 runs (115 atoms): 1,705 to 2,673 s each on 4 vCPUs (AMD EPYC).", "r²SCAN relaxation of the glass in the DFT code, 6 runs (115 atoms): 156 to 568 s each on 16 vCPUs (Intel Xeon).", "levels of the glass in the DFT code, once with HSE06 and twice with dielectric-dependent PBE0, 6 runs (115 atoms): 497 to 1,709 s each on 16 vCPUs (Intel Xeon).", "melt and quench of the insulator on the channel with PET-MAD, 10 runs (288 atoms): 1,103 to 1,946 s each on 16 vCPUs (AMD EPYC).", "r²SCAN relaxation of the stack in the DFT code, 10 runs (384 atoms): 198 to 537 s each on 16 vCPUs (AMD EPYC, Intel Xeon)."]}